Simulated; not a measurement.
{"formula": "Ti2Ni2AlBi", "space_group": "I-42d", "property": "point defect", "of": {"defect": "Sn on Bi's site"}, "method": {"name": "r²SCAN supercell at one k-point, searched from several starting structures in PBEsol, corrected for its size, and set against HSE06's band edges", "program": "VASP 6.6.1, with our DFT code for the band edges and the permittivity, and pydefect 0.10.1 for the correction", "known_error": "Twenty-four acceptors' levels were 0.26 eV from measured ones on average, and mostly too deep; formation energies were 0.5 eV off for Schottky and Frenkel pairs, nearly all in halides, and a like calculation of neutral oxygen vacancies was 0.8 eV off."}, "notes": ["Charges from +1 to −1 were calculated, in a supercell of 60 atoms whose images lie 11.0 Å apart. There, at one mean-value k-point, away from Γ, VASP relaxed eight defect structures with PBEsol, and then, with r²SCAN, the best at each charge that the defect held. A relaxation stops, often at its first step in the second functional, once it is predicted to gain under 4 meV more in the first or 8 meV in the second, and that gain is counted. One that runs out of steps may have up to 50 meV left. The size correction (after Kumagai and Oba) uses a static permittivity of 30.", "This method can miss carriers that trap themselves on low-spin Co in its oxides, so it may miss one on Ni here, and a shallow level may in truth be deep.", "Only the nearest neighbours are listed, so longer bonds may be left out.", "The remaining notes are on the crystal's structure and ground state.", "Without spin–orbit coupling, the gap in r²SCAN of a compound of Pb, Bi or Po can be far wider than the real one, as it is in PbTe and Bi₂Te₃."], "caution": "Some of these results are doubtful; see the notes after them.", "values": {"host_band_gap_eV": 0.66, "stable_charges": [0, -1], "transition_levels": [{"charges": "0/-1", "above_valence_band_eV": 0.03, "below_conduction_band_eV": 0.64, "kind": "shallow acceptor"}], "formation_energy_with_fermi_level_at_valence_band_top_eV": {"0": 0.62, "-1": 0.64}, "formation_energy_with_fermi_level_in_mid_gap_eV": 0.31, "growth_for_these_energies": {"favours_the_defect": "most", "chemical_potentials_from_elements_at_0_K_eV": {"Sn": -0.56, "Bi": -0.05}, "in_equilibrium_with": ["the phases into which the crystal would decompose, in its place", "solid Ti₅Bi₄ from Alexandria", "solid Ti₈Bi₉ from the Materials Project", "solid Ni₂TiAl from the Materials Project", "solid Ti₆Ni₇Al₁₆ from the Materials Project", "solid TiNiSn from the Materials Project"]}}, "structure": {"cell": {"a": 5.872, "c": 11.739}, "sites": [["Ti", "8c", 0, 0, 0.2409], ["Ni", "8d", 0.2318, 0.25, 0.125], ["Al", "4a", 0, 0, 0], ["Bi", "4b", 0, 0, 0.5]], "relaxed_in": "r²SCAN", "starting_structure": "a calculated one from the Open Quantum Materials Database"}, "ground_state": {"method": "r²SCAN", "program": "our DFT code", "energy_above_hull_meV_per_atom": 49, "magnetic_order": "none"}, "notes_on_the_results": {"notes": ["Aligned by the mean electrostatic potential, HSE06's valence-band top lies 0.15 eV below r²SCAN's, and its conduction-band bottom 0.07 eV below r²SCAN's, whose gap is 0.58 eV with the supercell's settings. These values leave out spin–orbit coupling, which hardly changes the ground state's gap. Unless it is said below, a deep level stays put while those edges move, so its depth changes by that edge's shift.", "The level (0/−1) is shallow: no deeper state of its hole was found by a search that began in PBEsol, and a hydrogen-like model with a calculated band mass of 1.7 free-electron masses binds it by roughly 0.025 eV.", "At a charge of −1, it has 4 Ni at 2.58 Å and 6 Ti at 2.89 to 3.00 Å, where Bi had 4 Ni at 2.61 Å and 6 Ti at 2.94 to 3.04 Å.", "These energies put the crystal 49 meV per atom above its competing phases of other formulas, so it is taken as level with them, which narrows the chemical potentials' range or fixes them.", "With the Fermi level less than 0.02 eV below the conduction-band bottom its energy is below zero, so it would form until it had pushed the Fermi level back."]}, "run_times": {"this_property": ["Our DFT code, r²SCAN single point (12 atoms, 75 k-points): 6 s on 4 vCPUs (AMD EPYC).", "Our DFT code, HSE06 single point with band energies (12 atoms, 75 k-points, bands at 3 k-points): 64 s on 16 vCPUs (AMD EPYC).", "Our DFT code, r²SCAN single point with band energies (12 atoms, 5×5×5 k-mesh, bands at 4 k-points): 17 s on 4 vCPUs (Intel Xeon).", "Our DFT code, r²SCAN DFPT Γ-point phonons, permittivity and Born charges with their ground state (12 atoms, 200 k-points, further k-points of its own for the field's response): 92 s on 16 vCPUs (AMD EPYC).", "pydefect, finite-size charge corrections, 7 runs: 2 to 3 s each on 4 vCPUs (AMD EPYC), summing to 17 s.", "Its runs, timed or not, include those on the perfect crystal, and any on an element, but not those behind its hull of competing phases."]}}